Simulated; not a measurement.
{"formula": "MnFeCo6", "space_group": "Amm2", "property": "surface energy and work function", "of": {"face": "(0 1 1)", "terminations": ["2 Co, with 2 Co at 1.14 Å and FeCo at 2.29 Å beneath it as cut", "MnCo, with FeCo at 1.17 Å beneath it as cut"]}, "method": {"name": "r²SCAN on a slab", "program": "dft", "known_error": "In our r²SCAN tests on four faces of Fe and Ni, work functions were 0.25 to 1.0 eV too low, and Fe's mean surface energy matched measurement; other magnets' are untested."}, "notes": ["The slab was started in the crystal's magnetic order, and no other was tried at the face.", "The surface stress is rough: in our test on one face of a metal, it went from 0.8 to 1.9 N/m with the mesh and the thickness.", "The moments are sizes, for each element's outermost atoms, however deep those lie. Each is within a sphere whose radius is about 0.4 of its atom's shortest bond, so a change in that bond at the face changes the value by that alone.", "The slab's two sides differ, so its energy and stress are their means, and any pair of numbers is in the order of the terminations.", "The slab is bare and stoichiometric. A learned potential (PET-OMat) chose its cut and starting positions, from which r²SCAN relaxed it, with its middle held. A reconstruction may have been missed, and no other thickness was tried.", "The remaining notes are on the crystal's structure and ground state.", "r²SCAN puts the magnetic metals Cr, Fe and Co too low in energy beside many of their compounds, so one that has been made can seem unstable, most of all where that element is among its competing phases.", "r²SCAN can give a metal moments that are too large, or that the real one lacks, and can choose the wrong order."], "values": {"mean_surface_energy_J_per_m2": 2.63, "work_function_eV": [4.36, 3.92], "mean_tensile_surface_stress_averaged_over_directions_N_per_m": 1.9, "outer_atoms_move_out_from_slab_middle_A": [{"Co": {"least": -0.2, "greatest": -0.09}}, {"Co": -0.23, "Mn": 0.1}], "moment_within_spheres_of_topmost_atoms_μB": [{"Co": 2.1, "Fe": 3.01, "Mn": 3.38}, {"Co": 1.92, "Fe": 2.95, "Mn": 3.83}], "their_moment_within_spheres_in_the_crystal_μB": [{"Co": 2.04, "Fe": 3.0, "Mn": 3.37}, {"Co": 1.98, "Fe": 3.0, "Mn": 3.37}]}, "structure": {"cell": {"a": 4.004, "b": 5.676, "c": 7.995}, "sites": [["Mn", "2a", 0, 0, 0], ["Fe", "2b", 0.5, 0, 0.2492], ["Co", "2a", 0, 0, 0.5029], ["Co", "2b", 0.5, 0, 0.7514], ["Co", "4d", 0, 0.2493, 0.25], ["Co", "4e", 0.5, 0.2436, 0.5016]], "relaxed_in": "r²SCAN", "starting_structure": "a calculated one from the Alexandria database", "slab": {"atoms": 24, "thickness_A": 13.9, "surface_cell": {"a": 4.0, "b": 4.9, "gamma": 90.0}}}, "ground_state": {"method": "r²SCAN", "program": "dft", "energy_above_hull_meV_per_atom": 10, "magnetic_order": "ferromagnetic"}, "notes_on_the_results": {"notes": ["The cut breaks 40.8 Co–Co (2.43 to 2.91 Å), 30.6 Mn–Co (2.45 to 2.84 Å) and 10.2 Fe–Co (2.46 to 2.84 Å) bonds per nm², for the two new faces together.", "Another cut of this face gives 2.71 J/m², as the mean of its two sides."]}, "run_times": {"this_property": ["The learned potential PET-OMat, first guess at the structure, which DFT may not use (8 atoms): 9 s on 4 vCPUs (AMD EPYC).", "The learned potential PET-OMat, screening and relaxations of candidate slabs, 4 runs (at most 96 atoms): from 21 s (1 face) to 2.4 min (12 faces) on 16 vCPUs (AMD EPYC), summing to 4.5 min.", "r²SCAN relaxation in a fixed cell (24 atoms, 64 k-points, spin-polarised, cell with vacuum, 5 steps): 7 s on one H100 GPU.", "r²SCAN relaxation in a fixed cell (24 atoms, 72 k-points, spin-polarised, cell with vacuum, 5 steps): 1.7 min on 16 vCPUs (Intel Xeon 6975P-C).", "r²SCAN relaxation in a fixed cell (24 atoms, 63 k-points, spin-polarised, cell with vacuum, 5 steps): 5.8 min on 4 vCPUs (Intel Xeon Platinum 8259CL).", "r²SCAN single point, 4 runs (spin-polarised): from 5 s (24 atoms, 140 k-points, cell with vacuum) to 10 s (24 atoms, 168 k-points, cell with vacuum) on one H100 GPU, summing to 29 s.", "r²SCAN single point, 2 runs (8 atoms, spin-polarised): 2.5 min (2,448 k-points) and 4.4 min (2,380 k-points) on 4 vCPUs (Intel Xeon 6975P-C).", "r²SCAN relaxation in a fixed cell, 2 runs (spin-polarised, cell with vacuum, 5 steps): 93 s (24 atoms, 63 k-points) and 5.2 min (48 atoms, 40 k-points) on 16 vCPUs (AMD EPYC).", "r²SCAN single point, 3 runs (spin-polarised): from 93 s (24 atoms, 140 k-points, cell with vacuum) to 4.6 min (48 atoms, 84 k-points, cell with vacuum) on 16 vCPUs (AMD EPYC), summing to 8.1 min.", "Together these used 6.5 vCPU-hours and 36 s of an H100.", "These runs were for 5 cuts of its faces together."]}}